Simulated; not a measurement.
{"formula": "RbSn3Cl7", "space_group": "C2/m", "property": "band gap", "method": {"name": "HSE06, without phonons or spin–orbit coupling, but for the values that name the coupling", "program": "dft", "known_error": "In our tests on 31 oxides and halides of Zn, Cd, Ga, In, Ge, Sn or Sb, HSE06's gap was nearly always narrower than the measured one, by 0.55 eV on average."}, "notes": ["HSE06's band edges were sought on its k-mesh, at points where the ground state's bands lie at or near their edges, and where its own levels pointed to a narrower gap. So a place that symmetry doesn't fix is usually taken from those bands, and is only rough.", "The change that spin–orbit coupling makes to the gap is from HSE06 made self-consistent with it.", "Coordinates of k are in the reciprocal axes of the conventional cell."], "structure": {"cell": {"a": 8.908, "b": 10.406, "c": 6.981, "beta": 106.25}, "sites": [["Rb", "2a", 0, 0, 0], ["Sn", "2b", 0, 0.5, 0], ["Sn", "4h", 0, 0.2703, 0.5], ["Cl", "2c", 0, 0, 0.5], ["Cl", "4i", 0.3464, 0, 0.2988], ["Cl", "8j", 0.18, 0.2955, 0.2201]], "relaxed_in": "r²SCAN+rVV10", "starting_structure": "a calculated one from the Alexandria database"}, "values": {"band_gap_eV": 3.11, "gap_type": "indirect", "valence_top_at": "near k = (0, 0.88, 0)", "conduction_bottom_at": "near k = (0.01, 0.43, 0.48)", "least_direct_gap_eV": 3.4, "least_direct_gap_at": "zone-boundary point k = (0.5, 0.5, 0)", "band_gap_with_spin_orbit_eV": 3.07, "least_direct_gap_with_spin_orbit_eV": 3.34}, "ground_state": {"method": "r²SCAN+rVV10", "program": "dft", "energy_above_hull_meV_per_atom": 79, "band_gap_eV": 2.58, "band_gap_with_spin_orbit_eV": 2.53, "magnetic_order": "none"}, "run_times": {"this_property": ["HSE06 single point with band energies, 2 runs (11 atoms): 12 s (12 k-points, bands at 2 k-points) and 27 s (45 k-points, bands at 9 k-points) on 16 vCPUs (Intel Xeon).", "HSE06+SOC single point with band energies (11 atoms, 12 k-points, bands at 2 k-points): 98 s on 16 vCPUs (Intel Xeon).", "Together these used 37 vCPU-minutes."]}}